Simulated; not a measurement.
{"formula": "NaScSi2O6", "space_group": "C2/c", "property": "Seebeck coefficient against doping and temperature", "of": {"carriers": "holes"}, "method": {"name": "Boltzmann equation at a constant relaxation time, on HSE06's bands with spin–orbit coupling, as our own script fitted them to its levels and r²SCAN's", "program": "The DFT code and BoltzTraP2 26.3.1", "known_error": "In our only tests with gaps over 1 eV in r²SCAN, on three oxides and TiCoSb, whose gaps reach 2.2 eV, it fell short of all 14 measured coefficients, typically by a third."}, "notes": ["BoltzTraP2 interpolated the bands from 145 k-points that symmetry leaves distinct, and misses further points near the edges by about 2 meV.", "Each mass is that of one parabolic band with as many holes and the same conductivity or Seebeck coefficient.", "The values without an axis are for grains of all orientations side by side. In so low a symmetry the axes are the conductivity's principal ones, which are found anew at each doping and temperature.", "While one sign of carrier conducts, the coefficient depends on how the relaxation time changes with energy, and not on its length. The second set of values has scattering in proportion to the density of states, which in doped crystals missed measurements by more, nearly always falling short, and sometimes had the wrong sign.", "Doping only moves the Fermi level in the static crystal's bands, which is crude at 10²¹ per cm³. Phonon drag and polarons are left out, and whether the crystal can be so doped or so heated isn't calculated.", "The remaining notes are on the crystal's structure and ground state.", "The gap in r²SCAN is typically 20 to 30% too narrow, by our tests."], "caution": "Some of these results are doubtful; see the notes after them.", "values": {"net_doping_per_cm3": [1e+18, 1e+19, 1e+20, 1e+21], "seebeck_coefficient_microvolt_per_K": {"300 K": [594, 397, 211, 86], "600 K": [724, 526, 332, 164], "900 K": [801, 603, 406, 220]}, "seebeck_coefficient_with_scattering_by_density_of_states_microvolt_per_K": {"300 K": [520, 324, 138, -5], "600 K": [629, 431, 236, 59], "900 K": [703, 505, 308, 120]}, "seebeck_coefficient_by_axis_microvolt_per_K": {"best conducting": {"300 K": [597, 400, 212, 71], "600 K": [712, 514, 319, 169], "900 K": [806, 607, 411, 226]}, "second": {"300 K": [589, 392, 207, 92], "600 K": [726, 528, 335, 146], "900 K": [784, 586, 389, 203]}, "third": {"300 K": [600, 403, 219, 113], "600 K": [751, 553, 360, 194], "900 K": [826, 628, 431, 243]}}, "conductivity_over_relaxation_time_1e18_per_ohm_m_s": {"300 K": [0.013, 0.13, 1.2, 7.8], "600 K": [0.0075, 0.074, 0.72, 5.6], "900 K": [0.0047, 0.047, 0.46, 4.1]}, "conductivity_over_relaxation_time_by_axis_1e18_per_ohm_m_s": {"best conducting": {"300 K": [0.017, 0.17, 1.6, 10], "600 K": [0.0096, 0.096, 0.92, 6.9], "900 K": [0.0059, 0.059, 0.58, 5.1]}, "second": {"300 K": [0.016, 0.16, 1.5, 9.5], "600 K": [0.0092, 0.092, 0.88, 6.8], "900 K": [0.0057, 0.057, 0.55, 4.7]}, "third": {"300 K": [0.0053, 0.053, 0.5, 3.7], "600 K": [0.0036, 0.036, 0.35, 3.0], "900 K": [0.0026, 0.026, 0.26, 2.4]}}, "fermi_level_below_the_valence_band_top_eV": {"300 K": [-0.11, -0.05, 0.01, 0.12], "600 K": [-0.31, -0.19, -0.07, 0.07], "900 K": [-0.54, -0.36, -0.18, 0.01]}, "conductivity_mass_in_electron_masses": {"300 K": [2.2, 2.2, 2.4, 3.6], "600 K": [3.8, 3.8, 3.9, 5.0], "900 K": [6.0, 6.0, 6.1, 7.0]}, "seebeck_mass_in_electron_masses": {"300 K": [2.2, 2.2, 2.3, 3.0], "600 K": [3.0, 3.0, 3.0, 3.5], "900 K": [3.6, 3.6, 3.6, 3.8]}, "highest_power_factor_over_relaxation_time_1e10_W_per_m_K2_s": {"300 K": 6.1, "600 K": 15, "900 K": 20}, "doping_at_that_power_factor_per_cm3": {"300 K": 4e+20, "600 K": 1e+21, "900 K": 1e+21}, "seebeck_coefficient_at_that_power_factor_microvolt_per_K": {"300 K": 127, "600 K": 164, "900 K": 220}, "gap_of_these_bands_eV": 7.06}, "structure": {"cell": {"a": 9.862, "b": 9.043, "c": 5.357, "beta": 107.41}, "sites": [["Na", "4e", 0, 0.1985, 0.25], ["Sc", "4e", 0, 0.6041, 0.25], ["Si", "8f", 0.2088, 0.0872, 0.7541], ["O", "8f", 0.1186, 0.4206, 0.1467], ["O", "8f", 0.1403, 0.2482, 0.6918], ["O", "8f", 0.1496, 0.0068, 0.9777]], "relaxed_in": "r²SCAN", "starting_structure": "a measured one from the Crystallography Open Database"}, "ground_state": {"method": "r²SCAN", "program": "dft", "energy_above_hull_meV_per_atom": 0, "magnetic_order": "none"}, "notes_on_the_results": {"notes": ["The bands are r²SCAN's, corrected by a fit to HSE06's own levels at 50 k-points. Near the edges the fit misses a point that is left out of it by about 9 meV, on average.", "The bands have a gap of 7.06 eV, against a gap of 5.65 eV in r²SCAN with spin–orbit coupling.", "Within 0.3 eV of their top, the valence bands have maxima at Γ (one valley) and at a point near k = (0.27, 0.3, 0.03) (2 valleys, 0.22 eV lower). Here k is in the reciprocal axes of the conventional cell. Near the conduction band's bottom the fit misses one of HSE06's own levels by 75 meV. Valleys with a barrier of under 15 meV between them count as one.", "The highest power factor is sought among the dopings of 10¹⁷ to 10²¹ per cm³ that give the coefficient the carriers' own sign, and leave the Fermi level within 0.5 eV of the gap. At 600 and 900 K it is still rising at one of those limits."]}, "run_times": {"this_property": ["r²SCAN+SOC single point with band energies, 4 runs (20 atoms, 45 k-points): from 13 s (bands at 8 k-points) to 34 s (bands at 96 k-points) on 16 vCPUs (AMD EPYC), summing to 96 s.", "Gaussian-process model of a hybrid's correction to the bands, 4 runs: 1 to 3 s each on 4 vCPUs (AMD EPYC), summing to 8 s.", "HSE06+SOC single point with band energies, 3 runs (20 atoms, 18 k-points, light settings): from 76 s (bands at 12 k-points) to 2.0 min (bands at 18 k-points) on 16 vCPUs (AMD EPYC), summing to 4.7 min.", "BoltzTraP2, band interpolation and Boltzmann transport (20 atoms, 17 bands, 145 irreducible k-points): 5 s on 4 vCPUs (AMD EPYC).", "BoltzTraP2, band interpolation and search for valleys (20 atoms, 17 bands, 145 irreducible k-points): 2 s on 4 vCPUs (AMD EPYC).", "Together these used 1.7 vCPU-hours."]}}